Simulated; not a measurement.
{"material": "amorphous Sb₂₃Se₅₈Te₁₉", "family": "infrared chalcogenide glasses", "design": {"base": "Se", "second": "Te", "second_percent": 19, "third": "Sb", "third_percent": 23, "fourth": null, "fourth_percent": 0}, "nominal_atomic_percent": {"Sb": 23.0, "Se": 58.0, "Te": 19.0}, "method": "A learned potential (a NEP) made 4 melts of about 100 atoms at 1400 K. The DFT code then cooled them on r²SCAN+rVV10's own forces, from 1200 to 300 K at 14 K/ps under 0.3 GPa, at Γ, with large-core PAW datasets, a cutoff of 300 eV, a smearing of 0.15 eV, steps of 10 fs and a loose convergence of the electrons. It then relaxed the atoms and the volume at 0 K, with its usual datasets. The load was chosen to bring six trial glasses near their measured densities when a learned potential cooled them. So fast a quench leaves more disorder than a real glass has, and the composition may really crystallise or unmix. The DFT code calculated the cells in r²SCAN+rVV10 at Γ, without spin. A cell counts as relaxed if no force is over 0.15 eV/Å. A learned potential proposes how the ions follow a strain or a field, and directions in which it slides are pinned. That can leave one cell's modulus a fifth too high. The moduli are Voigt's averages, an upper bound. Neighbours are counted within 0.4 Å of the sum of their covalent radii but not across four-membered rings, and their means are over the atoms. The mean bond length averages each kind of bond's median. The formation energy is from the elements' crystals, in the same build and at the same cutoff but on their own k-meshes, with no correction. The electrons' responses are plain r²SCAN's. ε∞ and the Born charges are by perturbation theory, on a shifted 2×2×2 mesh. The spectrum is the DFT code's, of independent electrons on a 2×2×2 mesh, with the empty bands raised by HSE06's shift. Tauc's line is fitted where α is 100,000 to 400,000 per cm. The index is at 1550 nm, from that spectrum alone. The index leaves out the defects' absorption, below the Tauc gap or under 0.25 eV in r²SCAN. From that cut up to the foot of the range of Tauc's fit, or to 0.2 eV above the cut if that is higher, ε₂ is capped by a curve of Tauc's form, (1 − cut/E)², which is scaled to meet the spectrum there, so that ε₂ falls to zero with no step. That shape is a choice. The index's standard error holds the cut and the cap still. A nearly gapless cell's index can be a fifth from the others'. In plain r²SCAN the mean gap of the cells is 0.93 eV at Γ, but 0.83 eV on the spectrum's mesh, so a gap at Γ can overstate a cell's band gap.", "check_against_measurements": "None of these values has been checked against measurements.", "density_g_per_cm3": {"mean": 5.122, "standard_error": 0.02, "cells": 4}, "youngs_modulus_gpa": null, "refractive_index": {"mean": 3.39, "standard_error": 0.047, "cells": 4}, "static_dielectric_constant": {"mean": 23.41, "standard_error": 1.298, "cells": 4}, "tauc_gap_ev": {"mean": 1.09, "standard_error": 0.039, "cells": 4}, "mean_coordination": {"mean": 2.365, "standard_error": 0.023, "cells": 4}, "mean_bond_length_angstrom": {"mean": 2.615, "standard_error": 0.004, "cells": 4}, "formation_energy_ev_per_atom": {"mean": -0.059, "standard_error": 0.006, "cells": 4}, "reuss_lower_bound_on_youngs_modulus_gpa": null, "neighbours": {"Sb": {"Se": {"number": 2.87, "median_distance_angstrom": 2.635}, "Te": {"number": 0.272, "median_distance_angstrom": 2.878}}, "Se": {"Sb": {"number": 1.138, "median_distance_angstrom": 2.635}, "Se": {"number": 0.405, "median_distance_angstrom": 2.371}, "Te": {"number": 0.509, "median_distance_angstrom": 2.577}}, "Te": {"Sb": {"number": 0.329, "median_distance_angstrom": 2.878}, "Se": {"number": 1.553, "median_distance_angstrom": 2.577}, "Te": {"number": 0.5, "median_distance_angstrom": 2.831}}}, "spectrum": {"note": "Near and below the gap it includes the defect states that so fast a quench leaves. There one cell's transition can dominate, and so coarse a mesh can exaggerate it.", "photon_energy_ev": [0.1, 0.6, 1.1, 1.6, 2.1, 2.6, 3.1, 3.6, 4.1], "epsilon_2": [0.0, 0.0, 0.084, 3.492, 8.665, 11.543, 13.062, 13.084, 11.804]}, "each_cells_hse06_gap_between_levels_at_gamma_ev": [1.095, 1.426, 1.38, 1.209], "hse06_shift_of_the_spectrum_ev": 0.4, "each_cells_refractive_index": [3.447, 3.254, 3.461, 3.394], "notes_on_the_results": {"why_null": "Values of youngs_modulus_gpa and reuss_lower_bound_on_youngs_modulus_gpa that aren't known to be sound are left out.", "remarks": ["HSE06's highest filled and lowest empty levels at Γ may be a defect's.", "HSE06's shift is how much further apart it puts the six levels on each side of the gap, on average, than r²SCAN does.", "Tauc's line is fitted to the cells' mean r²SCAN spectrum of independent electrons, raised by HSE06's shift, where α is 100,000 to 400,000 cm⁻¹.", "The cells that have a spectrum have a mean density of 5.122 g/cm³.", "The index depends on the place and the shape of its cut. With a linear ramp from 0.2 eV below the cut to 0.2 eV above it, in place of the cap, it would be 3.398."]}, "run_times": ["melt and quench on a learned NEP in LAMMPS, and an anneal on PET-MAD-S 1.6, of which only 4 hot melts are used here, 6 runs (98 to 102 atoms): 927 to 1,004 s each on 4 vCPUs (AMD EPYC).", "r²SCAN+rVV10 dynamics in the DFT code, for one of a quench's four stages, 16 runs (98 to 102 atoms): 187 to 276 s each on one H100.", "r²SCAN+rVV10 relaxation, 4 runs (98 to 102 atoms): 256 to 346 s each on 8 vCPUs (Intel Xeon).", "r²SCAN optical spectrum and HSE06 levels in the DFT code, 4 runs (98 to 102 atoms): 127 to 417 s each on 16 vCPUs (AMD EPYC, Intel Xeon).", "r²SCAN+rVV10 elastic constants in the DFT code, with the ions' moves proposed by the learned potential PET-MAD-S 1.6, 4 runs (98 to 102 atoms): 238 to 410 s each on 16 vCPUs (AMD EPYC, Intel Xeon).", "r²SCAN response to a field in the DFT code, 4 runs (98 to 102 atoms): 23 to 30 s each on one H100.", "r²SCAN+rVV10 force constants in the DFT code, along moves proposed by the learned potential PET-MAD-S 1.6, 4 runs (98 to 102 atoms): 159 to 229 s each on 16 vCPUs (AMD EPYC, Intel Xeon)."]}